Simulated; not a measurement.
{"formula": "Be2Sn2AsP3", "space_group": "C2", "property": "effective masses", "method": {"name": "r²SCAN without spin–orbit coupling or phonons, as the bare bands' conductivity masses, averaged over each edge's carriers at 300 K", "program": "The DFT code and BoltzTraP2 26.3.1", "known_error": "In our tests against HSE06 with spin–orbit coupling, r²SCAN's mean masses were 8% off for the electrons of 12 semiconductors and 13% off for the holes of nine, which were mostly too light."}, "notes": ["A carrier's mass is the harmonic mean over directions.", "The distance to the next band is the least at one k-point, among the states within 0.1 eV of the edge.", "Spin–orbit coupling on its heavy atoms can change the masses markedly.", "Coordinates of k are in the reciprocal axes of the conventional cell."], "structure": {"cell": {"a": 12.241, "b": 5.459, "c": 5.458, "beta": 116.31}, "sites": [["Be", "4c", 0.1285, 0, 0.3872], ["Sn", "4c", 0.1259, 0.5118, 0.872], ["As", "2a", 0, 0.2, 0], ["P", "2b", 0, 0.808, 0.5], ["P", "4c", 0.2499, 0.2561, 0.7005]], "relaxed_in": "r²SCAN", "starting_structure": "a calculated one from the Open Quantum Materials Database"}, "values": {"electron_mass_mₑ": 0.36, "electron_masses_by_direction_mₑ": {"at 2° from c": 0.25, "along b": 0.25, "at 2° from the normal to the bc plane": 1.9}, "electron_density_of_states_mass_mₑ": 0.76, "effective_density_of_conduction_states_at_300_K_per_cm3": 1.7e+19, "conduction_bottom_at": "near k = (0.63, 0, 0)", "distance_to_the_next_conduction_band_eV": 0.05, "hole_mass_mₑ": 0.34, "hole_masses_by_direction_mₑ": {"at 15° from the normal to the ab plane": 0.19, "along b": 0.39, "at 15° from a": 0.98}, "hole_density_of_states_mass_mₑ": 0.43, "effective_density_of_valence_states_at_300_K_per_cm3": 7.2e+18, "valence_top_at": "Γ", "distance_to_the_next_valence_band_eV": 0.05}, "ground_state": {"method": "r²SCAN", "program": "dft", "energy_above_hull_meV_per_atom": 6, "magnetic_order": "none"}, "notes_on_the_results": {"notes": ["The remaining notes are on the crystal's structure and ground state.", "At its size, the gap in r²SCAN is typically 20 to 40% too narrow, by our tests, and can be under half the real one."]}, "run_times": {"this_property": ["r²SCAN single point with band energies, 2 runs (8 atoms, 60 k-points): 7 s (bands at 1 k-point) and 17 s (bands at 95 k-points) on 4 vCPUs (AMD EPYC).", "r²SCAN single point with band energies, 4 runs (8 atoms, 60 k-points): from 11 s (bands at 290 k-points) to 16 s (bands at 320 k-points) on 16 vCPUs (AMD EPYC), summing to 56 s.", "BoltzTraP2, band interpolation and Boltzmann transport (8 atoms, 7 bands, 611 irreducible k-points): 7 s on 4 vCPUs (AMD EPYC).", "Together these used 17 vCPU-minutes."]}}